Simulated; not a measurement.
{"formula": "Hf2Ti2C3", "space_group": "C2/m", "property": "plasma frequency and Fermi velocity", "method": {"name": "r²SCAN", "program": "The DFT code and BoltzTraP2 26.3.1", "known_error": "In our tests on 28 metals, its plasma frequencies missed the measured ones by 13% in the median and were mostly too high, most of all in the magnets Fe and FeSn, at 1.7 and 2.6 times the measured."}, "notes": ["BoltzTraP2 interpolated the bands from 614 irreducible k-points. The sums over the Fermi surface are at 300 K, without spin–orbit coupling. The plasma frequency is Drude's, unscreened. All electrons are taken to have one mean free path λ, which isn't calculated. Correlations that make electrons heavier are left out."], "values": {"plasma_frequency_eV": 3.56, "rms_fermi_velocity_1e5_m_per_s": 4.32, "resistivity_times_mean_free_path_1e-16_ohm_m2": 17.2, "lowest_plasma_frequency_eV": 2.26, "highest_plasma_frequency_eV": 4.55, "resistivity_times_mean_free_path_along_best_axis_1e-16_ohm_m2": 11.1, "resistivity_times_mean_free_path_along_worst_axis_1e-16_ohm_m2": 38.5}, "structure": {"cell": {"a": 10.714, "b": 3.222, "c": 5.432, "beta": 103.6}, "sites": [["Hf", "4i", 0.3805, 0, 0.1331], ["Ti", "4i", 0.1422, 0, 0.3557], ["C", "2a", 0, 0, 0], ["C", "4i", 0.2496, 0, 0.7401]], "relaxed_in": "r²SCAN", "starting_structure": "a calculated one from the Alexandria database"}, "ground_state": {"method": "r²SCAN", "program": "dft", "energy_above_hull_meV_per_atom": 13, "magnetic_order": "none"}, "notes_on_the_results": {"notes": ["The plasma frequency is 4.55 eV at 2° from a, 3.49 along b and 2.26 at 2° from the normal to the ab plane, with a root mean square of 3.56.", "The resistivity times λ is 11.1 × 10⁻¹⁶ Ω m² along a, 17.1 along b and 38.5 normal to the ab plane, with a harmonic mean of 17.2."]}, "run_times": {"this_property": ["r²SCAN single point with band energies, 3 runs (7 atoms, 560 k-points): from 8 s (bands at 257 k-points) to 10 s (bands at 320 k-points) on 16 vCPUs (AMD EPYC), summing to 26 s.", "BoltzTraP2, band interpolation and Boltzmann transport, 2 runs (7 atoms, 3 bands): 3 s (257 irreducible k-points) and 3 s (614 irreducible k-points) on 4 vCPUs (Intel Xeon).", "Together these used 7.3 vCPU-minutes."]}}